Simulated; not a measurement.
{"formula": "MoS2", "space_group": "R3m", "property": "point defect", "of": {"defect": "S vacancy", "site": ["S", "3a", 0, 0, 0.417]}, "method": {"name": "DD-RSH-CAM supercell at one k-point, with the atoms relaxed from where r²SCAN+rVV10 left them after a search in PBEsol, and corrected for its size, with r²SCAN+rVV10's changes of energy in a larger supercell of 96 atoms", "program": "VASP 6.6.1, with our DFT code for the band gap and the permittivities, and pydefect 0.10.1 for the correction", "known_error": "Seven anion vacancies' levels were 0.2 eV from measured ones on average; those tests had no larger supercell and no relaxation in the hybrid."}, "notes": ["An element's sites are numbered in the order in which the structure lists them."], "caution": "Some of these results are doubtful; see the notes after them.", "values": {"host_band_gap_eV": 1.34, "stable_charges": [0, -1], "transition_levels": [{"charges": "0/-1", "above_valence_band_eV": 0.76, "below_conduction_band_eV": 0.59}], "capture_of_a_carrier": {"charge_before": -1, "captures": "hole", "zero_phonon_line_eV": 0.76, "relaxation_energy_eV": 0.1, "mean_phonon_energy_meV": 27, "huang_rhys_factor": 3.6, "classical_barrier_to_nonradiative_capture_eV": 1.1, "emission_peak_if_radiative_eV": 0.66, "emission_width_at_300_K_eV": 0.18}}, "structure": {"cell": {"a": 3.175, "c": 18.582}, "sites": [["Mo", "3a", 0, 0, 0], ["S", "3a", 0, 0, 0.2497], ["S", "3a", 0, 0, 0.417]], "relaxed_in": "r²SCAN+rVV10", "starting_structure": "a measured one from the Crystallography Open Database"}, "ground_state": {"method": "r²SCAN+rVV10", "program": "our DFT code", "energy_above_hull_meV_per_atom": 0, "magnetic_order": "none"}, "notes_on_the_results": {"notes": ["Charges from +2 to −4 were calculated, in a supercell of 48 atoms whose images lie 9.6 Å apart. There, at one mean-value k-point, away from Γ, VASP relaxed 28 defect structures with PBEsol, and then, with r²SCAN+rVV10, the best at each charge that the defect held. A relaxation stops, often at its first step in the second functional, once it is predicted to gain under 4 meV more in the first or 8 meV in the second, and that gain is counted. One that runs out of steps may have up to 50 meV left. The size correction (after Kumagai and Oba) uses a static permittivity of 5.9 to 15.0 by axis. Each of two sites of S had its own search through the charges. The numbers here are for the site S2, on which the defect costs least in r²SCAN+rVV10, to within 0.1 eV, in mid-gap.", "VASP then relaxed the perfect cell and five of the defect's structures in DD-RSH-CAM, on the same lattice but without dispersion forces. The perfect cell's atoms moved by up to 0.02 Å, which gained 0.19 eV, and the defect's structures were given the same moves beforehand. The valence-band top is the perfect cell's highest level, moved by r²SCAN's step from its k-point to the true top. The gap of 1.34 eV is DD-RSH-CAM's by our DFT code on r²SCAN's structure, less the 0.11 eV by which relaxing narrowed it at the cell's k-point. DD-RSH-CAM's share of exact exchange falls from 100% at short range to 8% at long range, which is the inverse of the crystal's electronic permittivity, and is half way between at 0.3 Å. Where a band edge is made of d levels whose shell isn't full, DD-RSH-CAM's gap can be far too wide: by 1 to 3 eV in the monoxides from MnO to NiO (Liu et al., 2020, J. Phys.: Condens. Matter 32, 015502). In our tests it is 0.7 eV too wide in TiO₂, whose shell is empty, and in LiCoO₂, whose cobalt has no moment, it is 6.5 eV where HSE06 gives 4.2.", "With r²SCAN+rVV10, VASP also relaxed the states that are stable or nearly so in a larger supercell, of 96 atoms whose images lie 12.7 Å apart, and corrected them likewise. That changed their energies by +0.08 eV at 0, +0.16 eV at −1 and +0.32 eV at −2. DD-RSH-CAM wasn't run in that cell, and its energies at those charges are given the same changes.", "As the Fermi level rises through the gap, the defect's charge goes from 0 to −1. (0/−1) lies 0.76 eV above the valence-band top and 0.59 eV below the conduction-band bottom. No positive state was found to be stable in the gap.", "Counting from the valence-band top, the study from r²SCAN+rVV10's energies, in HSE06's gap of 1.4 eV, has (0/−1) at 0.94 eV. That puts (0/−1) 0.48 eV below HSE06's conduction-band bottom.", "At a charge of 0, its 3 nearest Mo (at first 2.39 Å away) move by under 0.05 Å on average. At a charge of −1, with one unpaired electron and 82% of the atoms' spin on three Mo, its 3 nearest Mo (at first 2.39 Å away) move about 0.05 Å outwards.", "The defect's own relaxation in DD-RSH-CAM gained 0.00 eV at 0, 0.04 eV at −1, 0.01 eV at −2, 0.01 eV at −3 and 0.03 eV at −4.", "At a charge of −1 the defect can capture a hole from the valence-band top, which frees 0.76 eV. The atoms then move, by 1.3 amu^½ Å in mass-weighted distance, and give 0.10 eV to phonons, so the emission peaks at 0.66 eV. By the forces that set off that motion, the phonons' mean energy is 27 meV, and so the Huang–Rhys factor is 3.6. That makes the band 0.12 eV wide at half its height in the cold, and 0.18 eV at 300 K. The two states' parabolas cross 1.1 eV up, which is the classical barrier to capture without light. Any error in DD-RSH-CAM's gap passes into these energies. Stiff modes rule the phonons' mean energy, so the Huang–Rhys factor is a lower bound. This hybrid's light wasn't checked against measurement.", "The levels on the other site are only for information, and are from r²SCAN+rVV10's energies in the first supercell, counted from HSE06's valence-band top. On S1 it costs 0.02 eV less in mid-gap, and has (0/−1) at 0.87 eV; (−1/−2) at 1.35 eV.", "The remaining notes are on the crystal's structure and ground state.", "At its size, the gap in r²SCAN+rVV10 is typically 20 to 40% too narrow, by our tests, and can be under half the real one."]}, "run_times": {"this_property": ["Our DFT code, r²SCAN DFPT permittivity and Born charges with their ground state (3 atoms, 338 k-points, further k-points of its own for the field's response): 11 s on 4 vCPUs (AMD EPYC).", "Our DFT code, RPA@r²SCAN dielectric matrix at one q-point with its ground state (3 atoms, 16 k-points, 485 empty bands, 150 eV screening cutoff): 4 s on 4 vCPUs (AMD EPYC).", "Our DFT code, DD-RSH-CAM single point (3 atoms, 432 k-points): 14 s on 16 vCPUs (AMD EPYC).", "Our DFT code, DD-RSH-CAM's screened stand-in single point with band energies (3 atoms, 432 k-points, bands at 3 k-points): 30 s on 16 vCPUs (AMD EPYC).", "Our DFT code, r²SCAN single point, 2 runs (3 atoms): 2 s (196 k-points) and 3 s (722 k-points) on 4 vCPUs (AMD EPYC).", "Our DFT code, r²SCAN single point with band energies, 3 runs (3 atoms): from 6 s (196 k-points, bands at 38 k-points) to 9 s (196 k-points, bands at 151 k-points) on 4 vCPUs (AMD EPYC), summing to 23 s.", "Our DFT code, HSE06 single point with band energies (3 atoms, 432 k-points, bands at 2 k-points): 18 s on 16 vCPUs (AMD EPYC).", "Our DFT code, r²SCAN DFPT Γ-point phonons, permittivity and Born charges with their ground state (3 atoms, 338 k-points, further k-points of its own for the field's response): 28 s on 4 vCPUs (AMD EPYC).", "pydefect, finite-size charge corrections, 39 runs: 2 to 4 s each on 4 vCPUs, summing to 88 s.", "Its runs, timed or not, include those on the perfect crystal, and the semilocal search for the defect's structures."]}}